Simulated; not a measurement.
{"formula": "Cu6SnWSe8", "space_group": "F-43m", "property": "point defect", "of": {"defect": "N on Se's site", "site": ["Se", "16e", 0.8775, 0.8775, 0.8775]}, "method": {"name": "r²SCAN supercell at one k-point, searched from several starting structures in PBEsol, corrected for its size, and set against HSE06's band edges", "program": "VASP 6.6.1, with our DFT code for the band edges and the permittivity, and pydefect 0.10.1 for the correction", "known_error": "Twenty-four acceptors' levels were 0.26 eV from measured ones on average, and mostly too deep; formation energies were 0.5 eV off for Schottky and Frenkel pairs, nearly all in halides, and a like calculation of neutral oxygen vacancies was 0.8 eV off."}, "notes": ["N₂ is taken as no richer than at 1000 K and 1 bar, and all else is at 0 K.", "Only the nearest neighbours are listed, so longer bonds may be left out.", "The remaining notes are on the crystal's structure and ground state.", "r²SCAN puts Cu's and Ag's filled d levels too high, so such a compound's gap is typically 0.6 to 1.1 eV too narrow, and can close."], "caution": "The crystal's structure or ground state is in some doubt; see the notes after the results.", "values": {"host_band_gap_eV": 1.05, "stable_charges": [0, -1], "transition_levels": [{"charges": "0/-1", "above_valence_band_eV": 0.14, "below_conduction_band_eV": 0.91, "kind": "shallow acceptor"}], "formation_energy_with_fermi_level_at_valence_band_top_eV": {"0": 2.41, "-1": 2.55}, "formation_energy_with_fermi_level_in_mid_gap_eV": 2.02, "growth_for_these_energies": {"favours_the_defect": "most", "chemical_potentials_from_elements_at_0_K_eV": {"N": -1.03, "Se": -0.65}, "in_equilibrium_with": ["elemental Cu", "N₂ gas at 1000 K and 1 bar", "solid SnSe from the Materials Project", "solid WSe₂ from the Materials Project"]}}, "structure": {"cell": {"a": 11.293}, "sites": [["Cu", "24f", 0.2468, 0, 0], ["Sn", "4c", 0.25, 0.25, 0.25], ["W", "4a", 0, 0, 0], ["Se", "16e", 0.3816, 0.3816, 0.3816], ["Se", "16e", 0.8775, 0.8775, 0.8775]], "relaxed_in": "r²SCAN", "starting_structure": "a calculated one from the Open Quantum Materials Database"}, "ground_state": {"method": "r²SCAN", "program": "our DFT code", "energy_above_hull_meV_per_atom": 0, "magnetic_order": "none"}, "notes_on_the_results": {"notes": ["Charges from +1 to −1 were calculated, in a supercell of 64 atoms whose images lie 11.3 Å apart. There, at one mean-value k-point, away from Γ, VASP relaxed nine defect structures with PBEsol, and then, with r²SCAN, the best at each charge that the defect held. A relaxation stops, often at its first step in the second functional, once it is predicted to gain under 4 meV more in the first or 8 meV in the second, and that gain is counted. One that runs out of steps may have up to 50 meV left. The size correction (after Kumagai and Oba) uses a static permittivity of 9.5, from our DFT code's perturbation theory with r²SCAN. That functional gives this crystal a direct gap of only 0.38 eV, so the permittivity is a rough one, from a coarse k-mesh that avoids the points of high symmetry. Of two sites it is on the one that is lowest at a charge of −1, by 1.26 eV in PBEsol. Its other charges were started only there, and on another site its levels may differ.", "Aligned by the mean electrostatic potential, HSE06's valence-band top lies 0.54 eV below r²SCAN's, and its conduction-band bottom 0.12 eV above r²SCAN's, whose gap is 0.39 eV with the supercell's settings. These values leave out spin–orbit coupling, which narrows the ground state's gap by 0.03 eV. Unless it is said below, a deep level stays put while those edges move, so its depth changes by that edge's shift.", "The level (0/−1) is shallow: no deeper state of its hole was found by a search that began in PBEsol, and a hydrogen-like model with a calculated band mass of 0.94 free-electron masses binds it by roughly 0.14 eV.", "At a charge of −1, it has 1 W at 1.83 Å and 3 Cu at 2.03 Å, where Se had 1 W at 2.40 Å and 3 Cu at 2.41 Å, and lies 0.6 Å off the site.", "The remaining notes are on the crystal's structure and ground state.", "The ground state's band edges weren't searched for again with spin–orbit coupling, so its gap with that may be too wide."]}, "run_times": {"this_property": ["Our DFT code, r²SCAN single point (16 atoms, 3×3×3 k-mesh): 7 s on 4 vCPUs (AMD EPYC).", "Our DFT code, HSE06 single point (16 atoms, 4×4×4 k-mesh): 77 s on 16 vCPUs (AMD EPYC).", "Our DFT code, r²SCAN single point with band energies (16 atoms, 4×4×4 k-mesh, bands at 4 k-points): 15 s on 4 vCPUs (AMD EPYC).", "Our DFT code, r²SCAN DFPT permittivity and Born charges with their ground state (16 atoms, 3×3×3 k-mesh): 2.1 min on 16 vCPUs (AMD EPYC).", "Our DFT code, r²SCAN DFPT Γ-point phonons with their ground state (16 atoms, 3×3×3 k-mesh): 19 min on 16 vCPUs (AMD EPYC).", "pydefect, finite-size charge corrections, 8 runs: 2 to 4 s each on 4 vCPUs (AMD EPYC), summing to 23 s.", "Its runs, timed or not, include those on the perfect crystal, and any on an element, but not those behind its hull of competing phases."]}}